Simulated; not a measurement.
{"formula": "Cs2Cd2Te2Se", "space_group": "C2/m", "property": "band gap", "method": {"name": "HSE06, without phonons or spin–orbit coupling, but for the values that name the coupling", "program": "dft", "known_error": "In our tests on 150 semiconductors to which it gave 1 to 4 eV, HSE06 missed the measured gap by 0.3 eV on average, and was up to about 1 eV too narrow in ionic ones."}, "notes": ["The change that spin–orbit coupling makes to the gap is from HSE06 made self-consistent with it.", "In our tests on 16 gaps under 4 eV, HSE06 with the coupling was 0.2 eV narrower than measured on average, and it can be 1 eV narrower in an ionic crystal."], "structure": {"cell": {"a": 14.918, "b": 4.662, "c": 9.067, "beta": 121.89}, "sites": [["Cs", "4i", 0.4413, 0, 0.6735], ["Cd", "4i", 0.1927, 0, 0.0727], ["Te", "4i", 0.1877, 0, 0.7435], ["Se", "2a", 0, 0, 0]], "relaxed_in": "r²SCAN+rVV10", "starting_structure": "a calculated one from the Alexandria database"}, "values": {"band_gap_eV": 2.27, "gap_type": "direct", "valence_top_at": "Γ", "conduction_bottom_at": "Γ", "least_direct_gap_eV": 2.27, "band_gap_with_spin_orbit_eV": 2.1, "least_direct_gap_with_spin_orbit_eV": 2.1}, "ground_state": {"method": "r²SCAN+rVV10", "program": "dft", "energy_above_hull_meV_per_atom": 25, "band_gap_eV": 1.81, "band_gap_with_spin_orbit_eV": 1.69, "magnetic_order": "none"}, "run_times": {"this_property": ["HSE06 single point with band energies, 2 runs (7 atoms): 20 s (24 k-points, bands at 1 k-point) and 22 s (45 k-points, bands at 8 k-points) on 16 vCPUs (Intel Xeon).", "HSE06+SOC single point with band energies (7 atoms, 24 k-points, bands at 1 k-point): 2.1 min on 16 vCPUs (Intel Xeon).", "Together these used 45 vCPU-minutes."]}}